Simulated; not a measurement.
{"formula": "MgIn4Sn", "space_group": "P-6m2", "property": "orbital make-up of the electronic states", "method": {"name": "r²SCAN, with Löwdin's projections of the states", "program": "our DFT code", "known_error": "In our tests on 61 crystals, our DFT code and VASP agreed within 0.05 eV on a centre and 1 point on a share nine times in ten, but another choice of orbitals often changes a share by 10 to 60% of itself, and typically moves a centre by 0.1 eV, or by 0.3 for an early metal's d and 0.7 for a metal's p."}, "notes": ["Our DFT code projects the states on free atoms' orbitals, made orthogonal by Löwdin's method, and our own script averages over energy, so counts and shares are approximate.", "A shell's centre is the mean energy of the middle 80% of its filled states, over all its element's atoms, and its marks are the means around their 10% and 90% points. Its count includes its share of the bonds, so a formally empty shell has one too.", "Energies are from the Fermi level, and states are counted down to −17 eV. A shell may have gaps between its marks, so its centre is a mean and needn't be a level. Weight in a distant band can pull a mark far out, and the centre too.", "Densities of states are of both spins, and are converged to about 5%, except beside narrow peaks and in dips. Those at the Fermi level are averaged over about 0.1 eV, so beside a steep edge they take in its tail.", "The rest of the states lies in shells that aren't named, such as most elements' outer s, or in no orbital, as between the atoms. Most metals' empty p shells aren't projected on, so their neighbours' counts and shares take in part of that weight.", "These states are calculated without spin–orbit coupling, which would split In 5p and Sn 5p.", "The remaining notes are on the crystal's structure and ground state.", "r²SCAN puts grey tin, the reference for Sn, about 0.1 eV per atom too far below white tin, the metal (against the real difference in Mehl et al., arXiv:2010.07168). So a metal's formation energy can be about 0.1 eV too high for each Sn atom, as our fit to measured intermetallics also finds, with a wide scatter. That changes its energy above the hull only where elemental Sn is a competing phase."], "caution": "The crystal's structure or ground state is in some doubt; see the notes after the results.", "values": {"filled_shells": {"In 5s": {"electrons_per_atom": 1.4, "centre_eV": -4.6, "lower_mark_eV": -8.4, "upper_mark_eV": -1.0}, "In 5p": {"electrons_per_atom": 1.9, "centre_eV": -3.53, "lower_mark_eV": -7.9, "upper_mark_eV": -0.6}, "Sn 5s": {"electrons_per_atom": 1.6, "centre_eV": -6.47, "lower_mark_eV": -9.9, "upper_mark_eV": -2.0}, "Sn 5p": {"electrons_per_atom": 2.3, "centre_eV": -3.22, "lower_mark_eV": -8.1, "upper_mark_eV": -0.5}}, "states_at_the_fermi_level_per_eV_per_atom": 0.44, "mean_states_per_eV_per_atom_in_ranges_from_the_fermi_level": {"−1.5 to 0 eV": 0.43, "−0.3 to 0 eV": 0.44, "0 to 0.3 eV": 0.49, "0 to 1.5 eV": 0.48}, "shares_at_the_fermi_level_percent": {"In 5p": 49, "In 5s": 19, "Sn 5p": 19, "Sn 5s": 3, "the rest": 10}, "states_at_the_fermi_level_per_eV_per_atom_of_its_element": {"In 5s": 0.13, "In 5p": 0.32, "Sn 5s": 0.071, "Sn 5p": 0.51}}, "structure": {"cell": {"a": 3.349, "c": 15.763}, "sites": [["Mg", "1a", 0, 0, 0], ["In", "2g", 0, 0, 0.3257], ["In", "2h", "1/3", "2/3", 0.1562], ["Sn", "1d", "1/3", "2/3", 0.5]], "relaxed_in": "r²SCAN", "starting_structure": "a calculated one, made by putting other elements into a structure from the Materials Project or the Crystallography Open Database and relaxing it with the learned potential PET-OMat"}, "ground_state": {"method": "r²SCAN", "program": "our DFT code", "energy_above_hull_meV_per_atom": 108, "magnetic_order": "none"}, "notes_on_the_results": {"notes": ["Within 1.5 eV of the Fermi level the density of states, per eV and atom and averaged over about 0.1 eV, is highest (0.52) at +1.10 eV. Within 1.5 eV of the Fermi level it is lowest (0.38) at −1.05 eV.", "The remaining notes are on the crystal's structure and ground state.", "Another structure of this formula, one from Alexandria in space group C2/c, lies 37 meV per atom below the crystal."]}, "run_times": {"this_property": ["Our DFT code, r²SCAN single point with density of states (6 atoms, 432 k-points, 2,645-point k-mesh for the density of states): 42 s on 4 vCPUs (AMD EPYC)."]}}